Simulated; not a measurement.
{"formula": "NbBr4", "space_group": "C2/m", "property": "surface energy and band edges", "of": {"face": "(2 0 -1)", "termination": "3 Br, with Br at 0.16 Å beneath it as cut"}, "method": {"name": "r²SCAN+rVV10 on a slab, with HSE06 for the band edges that are marked so", "program": "dft", "known_error": "In our tests on ten faces, ionisation energies were on average 0.4 eV off in HSE06 and 0.8 in r²SCAN, and up to 1.1 and 1.7 too low (MgO), and seven faces' affinities 0.3 and 0.4 eV off on average, and up to 0.9 and 1.2; the surface energy is untested."}, "notes": ["Layers, chains or molecules can stay where the learned potential left them, with forces under the limit, so the outer atoms' moves are unsure.", "The cut breaks no bond between nearest neighbours.", "The slab is bare and stoichiometric. A learned potential (PET-OMat) chose its cut and starting positions, from which r²SCAN+rVV10 relaxed it, with its middle held. A reconstruction may have been missed."], "caution": "The crystal's structure or ground state is in some doubt; see the notes after the results.", "values": {"surface_energy_J_per_m2": 0.13, "ionisation_energy_eV": 6.37, "electron_affinity_eV": 5.32, "ionisation_energy_hse06_eV": 6.81, "electron_affinity_hse06_eV": 5.05, "gap_at_face_eV": 1.05, "tensile_surface_stress_averaged_over_directions_N_per_m": 0.0, "outer_atoms_move_out_from_slab_middle_A": {"Br": 0.02}}, "structure": {"cell": {"a": 12.381, "b": 7.158, "c": 8.668, "beta": 131.66}, "sites": [["Nb", "4g", 0, 0.2161, 0], ["Br", "4i", 0.2196, 0, 0.1794], ["Br", "4i", 0.3091, 0, 0.8431], ["Br", "8j", 0.0329, 0.2449, 0.3129]], "relaxed_in": "r²SCAN+rVV10", "starting_structure": "a measured one from the Crystallography Open Database", "slab": {"atoms": 40, "thickness_A": 24.7, "surface_cell": {"a": 7.16, "b": 7.41, "gamma": 118.9}}}, "ground_state": {"method": "r²SCAN+rVV10", "program": "dft", "energy_above_hull_meV_per_atom": 0, "magnetic_order": "none"}, "notes_on_the_results": {"notes": ["The remaining notes are on the crystal's structure and ground state.", "At its size, the gap in r²SCAN+rVV10 is typically 20 to 40% too narrow, by our tests, and can be under half the real one."]}, "run_times": {"this_property": ["The learned potential PET-OMat, first guess at the structure, which DFT may not use (10 atoms): 12 s on 4 vCPUs (AMD EPYC).", "The learned potential PET-OMat, screening and relaxations of candidate slabs, 3 runs (at most 128 atoms): from 42 s (1 face) to 7.1 min (14 faces) on 16 vCPUs, summing to 8.7 min.", "r²SCAN+rVV10 relaxation in a fixed cell, 6 runs (cell with vacuum): from 12 s (20 atoms, 9 k-points, 4 steps) to 30 s (50 atoms, 6 k-points, 2 steps) on 16 vCPUs (AMD EPYC), summing to 99 s.", "r²SCAN+rVV10 single point, 7 runs: from 9 s (10 atoms, 36 k-points) to 40 s (30 atoms, 4 k-points, cell with vacuum) on 4 vCPUs (AMD EPYC), summing to 2.2 min.", "r²SCAN+rVV10 single point, 5 runs (9 k-points, cell with vacuum): from 11 s (30 atoms) to 18 s (50 atoms) on 16 vCPUs (AMD EPYC), summing to 62 s.", "r²SCAN+rVV10 single point with band energies, 3 runs (9 k-points, cell with vacuum): from 17 s (30 atoms, bands at 13 k-points) to 32 s (50 atoms, bands at 16 k-points) on 16 vCPUs (AMD EPYC), summing to 73 s.", "r²SCAN+rVV10 single point with band energies, 2 runs (10 atoms, bands at 1 k-point): 8 s (3×3×3 k-mesh) and 10 s (63 k-points) on 4 vCPUs (AMD EPYC).", "HSE06 single point with band energies (10 atoms, 63 k-points, bands at 2 k-points): 26 s on 16 vCPUs (AMD EPYC).", "HSE06 single point, 3 runs (4 k-points, cell with vacuum): from 18 s (20 atoms) to 34 s (30 atoms) on 16 vCPUs (AMD EPYC), summing to 80 s.", "Together these used 4.0 vCPU-hours.", "These runs were for 3 cuts of its faces together."]}}